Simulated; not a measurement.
{"formula": "CaPd5Bi2", "space_group": "I4/mmm", "property": "relaxed structure and formation energy", "method": {"name": "r²SCAN", "program": "dft", "known_error": "On compounds other than oxides and halides in our tests, it missed measured formation enthalpies by 0.06 eV per atom and volumes by 1.6% on average. Its competing phases and elements may have used any of our builds. Put on one zero, their energies agreed within 0.13 meV per atom in nine of ten, but about one magnetic run in fifty ended in another state."}, "notes": ["A learned potential took the relaxation's first steps, and DFT finished it. No distortion of lower symmetry was looked for, except any that an order of spins or orbitals brings, so the crystal may be unstable against one.", "The values with spin–orbit coupling rest on a further run, with no atom moved. All the others leave it out. In our tests on four compounds of Pb, formation energies lay 0.12 eV per atom below measured enthalpies on average without the coupling, and 0.03 below with it.", "The hull is built from a list of measured and predicted phases of these elements, in the same method. Most of those were relaxed by a learned potential and then loosely by DFT, which in a few left the potential's cell as it was.", "In our tests the cohesive energies of 22 transition metals missed by 0.4 eV per atom on average, and a compound carries its elements' errors in proportion.", "Without spin–orbit coupling, which lowers free atoms of Tl, Pb, Bi and Po, the cohesive energy is too high.", "The states at the Fermi level are averaged over about 0.1 eV.", "A label such as Pd1 counts that element's sites, in the structure's order.", "The formation energy is relative to fcc Ca, fcc Pd (ferromagnetic in r²SCAN, unlike the real metal; the moments lower that metal by about 10 meV per Pd atom) and rhombohedral Bi.", "Our list of phases has no other structure of this formula, so none was compared."], "values": {"formation_energy_eV_per_atom": -0.37, "energy_above_hull_meV_per_atom": 83, "cohesive_energy_eV_per_atom": 3.76, "band_gap_eV": 0.0, "states_at_fermi_level_per_eV_per_atom": 0.45, "unenhanced_sommerfeld_coefficient_mJ_per_K2_per_mol_of_atoms": 1.05, "density_g_per_cm3": 10.68, "volume_Å3_per_atom": 19.25, "magnetic_order": "none", "formation_energy_with_spin_orbit_eV_per_atom": -0.33, "band_gap_with_spin_orbit_eV": 0.0, "states_at_fermi_level_with_spin_orbit_per_eV_per_atom": 0.39, "dimensions_of_bonding": 3, "is_polar": false, "nearest_neighbours_Å": {"Pd–Bi": 2.76, "Ca–Pd": 2.93}, "neighbours": {"Ca": "8 Pd at 2.93 Å and 2 Bi at 3.25 Å", "Pd1": "2 Bi at 2.76 Å and 8 Pd at 2.93 Å", "Pd2": "4 Bi (2 at 2.84 and 2 at 3.09 Å), 2 Ca at 2.93 Å and 4 Pd (2 at 2.93, 1 at 2.94 and 1 at 3.07 Å)", "Bi": "9 Pd (1 at 2.76, 4 at 2.84 and 4 at 3.09 Å) and 1 Ca at 3.25 Å"}, "shortest_distances_of_other_pairs_Å": {"Bi–Bi": 3.61}, "lowest_mixture_of_other_formulas": [{"formula": "Ca2Pd9Bi3", "space_group": "Cmcm", "share_of_atoms": 0.583, "formation_energy_eV_per_atom": -0.474, "structure_is_by_analogy": true}, {"formula": "Pd5Bi2", "space_group": "C2/m", "share_of_atoms": 0.292, "formation_energy_eV_per_atom": -0.256, "structure_is_from": "the Materials Project"}, {"formula": "CaPdBi", "space_group": "Pnma", "share_of_atoms": 0.125, "formation_energy_eV_per_atom": -0.82, "structure_is_from": "the Materials Project"}], "energy_above_that_mixture_meV_per_atom": 83}, "structure": {"cell": {"a": 5.061, "c": 12.023}, "sites": [["Ca", "2a", 0, 0, 0], ["Pd", "2b", 0, 0, 0.5], ["Pd", "8g", 0, 0.5, 0.1224], ["Bi", "4e", 0, 0, 0.2707]], "relaxed_in": "r²SCAN", "before_relaxation": {"source": "a calculated one from the Alexandria database", "space_group": "I4/mmm", "cell": {"a": 5.051, "c": 12.357}, "sites": [["Ca", "2a", 0, 0, 0], ["Pd", "2b", 0, 0, 0.5], ["Pd", "8g", 0, 0.5, 0.1217], ["Bi", "4e", 0, 0, 0.2694]]}}, "notes_on_the_results": {"notes": ["No lower state came from starting with parallel spins."]}, "run_times": {"relaxation_and_ground_state": ["The learned potential PET-MAD, first guess at the structure, which DFT may not use (8 atoms): 9 s on 4 vCPUs (AMD EPYC).", "r²SCAN single point, 5 runs (8 atoms): from 9 s (200 k-points, light settings) to 20 s (576 k-points) on 4 vCPUs (Intel Xeon), summing to 70 s.", "r²SCAN relaxation (8 atoms, 243 k-points, 6 steps): 24 s on 4 vCPUs (Intel Xeon).", "r²SCAN single point with band energies (8 atoms, 288 k-points, bands at 153 k-points): 32 s on 4 vCPUs (Intel Xeon).", "r²SCAN single point with density of states (8 atoms, 147 k-points, 1,176-point k-mesh for the density of states): 24 s on 4 vCPUs (Intel Xeon).", "r²SCAN+SOC single point with density of states (8 atoms, 147 k-points, 1,176-point k-mesh for the density of states): 22 s on 16 vCPUs (Intel Xeon).", "Together these used 16 vCPU-minutes."]}}